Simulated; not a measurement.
{"formula": "YSc2In3Se6", "space_group": "C2/m", "property": "point defect", "of": {"defect": "Y vacancy"}, "method": {"name": "r²SCAN+rVV10 supercell at one k-point, searched from several starting structures in PBEsol, corrected for its size, and set against HSE06's band edges", "program": "VASP 6.6.1, with our DFT code for the band edges and the permittivity, and pydefect 0.10.1 for the correction"}, "notes": ["Charges from +1 to −3 were calculated, in a supercell of 48 atoms whose images lie 11.2 Å apart. There, at one mean-value k-point, away from Γ, VASP relaxed 16 defect structures with PBEsol, and then, with r²SCAN+rVV10, the best at each charge that the defect held. A relaxation stops, often at its first step in the second functional, once it is predicted to gain under 4 meV more in the first or 8 meV in the second, and that gain is counted. One that runs out of steps may have up to 50 meV left. The size correction (after Kumagai and Oba) uses a static permittivity of 30 to 54 by axis.", "At a charge of −1 or above, the vacancy's holes can bond the anions around it in many ways. So further starting structures brought those anions together, or moved one towards the empty site. The most promising new structures, if any, were also relaxed in r²SCAN+rVV10, and count where it finds them clearly lower. A still lower one isn't ruled out."], "caution": "Some of these results are doubtful; see the notes after them.", "values": {"host_band_gap_eV": 0.73, "stable_charges": [0, -1, -2, -3], "transition_levels": [{"charges": "0/-1", "above_valence_band_eV": 0.0, "below_conduction_band_eV": 0.73, "kind": "shallow acceptor"}, {"charges": "-1/-2", "above_valence_band_eV": 0.01, "below_conduction_band_eV": 0.72, "kind": "shallow acceptor"}, {"charges": "-2/-3", "above_valence_band_eV": 0.02, "below_conduction_band_eV": 0.71, "kind": "shallow acceptor"}], "formation_energy_with_fermi_level_at_valence_band_top_eV": {"0": 0.53, "-1": 0.53, "-2": 0.54, "-3": 0.56}, "formation_energy_with_fermi_level_in_mid_gap_eV": -0.54, "growth_for_these_energies": {"favours_the_defect": "most", "chemical_potentials_from_elements_at_0_K_eV": {"Y": -3.52}, "in_equilibrium_with": ["the phases into which the crystal would decompose, in its place", "elemental In", "solid InSe from the Materials Project", "solid Y₂Se₃ from the Materials Project"]}}, "structure": {"cell": {"a": 6.879, "b": 11.895, "c": 7.959, "beta": 106.67}, "sites": [["Y", "2a", 0, 0, 0], ["Sc", "4g", 0, 0.3332, 0], ["In", "2d", 0, 0.5, 0.5], ["In", "4h", 0, 0.1625, 0.5], ["Se", "4i", 0.2799, 0, 0.7994], ["Se", "8j", 0.2414, 0.1733, 0.2053]], "relaxed_in": "r²SCAN+rVV10", "starting_structure": "a calculated one from the Alexandria database"}, "ground_state": {"method": "r²SCAN+rVV10", "program": "our DFT code", "energy_above_hull_meV_per_atom": 40, "magnetic_order": "none"}, "notes_on_the_results": {"notes": ["Aligned by the mean electrostatic potential, HSE06's valence-band top lies 0.09 eV below r²SCAN+rVV10's, and its conduction-band bottom 0.18 eV above r²SCAN+rVV10's, whose gap is 0.46 eV with the supercell's settings. Unless it is said below, a deep level stays put while those edges move, so its depth changes by that edge's shift.", "The level (0/−1) is shallow: no deeper state of its hole was found by a search that began in PBEsol, and a hydrogen-like model with a calculated band mass of 0.22 free-electron masses binds it by under 0.01 eV. The level (−1/−2) is shallow: no deeper state of its hole was found by a search that began in PBEsol, and a hydrogen-like model with a calculated band mass of 0.22 free-electron masses binds it by under 0.01 eV. The level (−2/−3) is shallow: no deeper state of its hole was found by a search that began in PBEsol, and a hydrogen-like model with a calculated band mass of 0.22 free-electron masses binds it by roughly 0.02 eV.", "At a charge of −3, its 6 nearest Se (at first 2.84 Å away) move about 0.05 Å outwards.", "These energies put the crystal 40 meV per atom above its competing phases of other formulas, so it is taken as level with them, which narrows the chemical potentials' range or fixes them.", "With the Fermi level at the valence-band top, the formation energy is 4.78 eV at a charge of +1. By these runs that charge is never stable, and in a larger cell the defect may not keep it.", "With the Fermi level less than 0.54 eV below the conduction-band bottom its energy is below zero, so it would form until it had pushed the Fermi level back.", "The remaining notes are on the crystal's structure and ground state.", "In r²SCAN+rVV10, a gap as narrow as this crystal's is often half the real one, or less."], "on_the_method": {"known_error": "This sort of defect wasn't checked systematically, but donors' levels deeper than 0.1 eV were 0.4 eV from measured ones on average, and anion vacancies' 0.6 eV; formation energies were 0.5 eV off for Schottky and Frenkel pairs, nearly all in halides, and a like calculation of neutral oxygen vacancies was 0.8 eV off."}}, "run_times": {"this_property": ["Our DFT code, r²SCAN single point (12 atoms, 30 k-points): 13 s on 4 vCPUs (AMD EPYC).", "Our DFT code, r²SCAN single point (12 atoms, 160 k-points): 11 s on 16 vCPUs (AMD EPYC).", "Our DFT code, r²SCAN single point with band energies, 2 runs (12 atoms, 84 k-points): 10 s (bands at 36 k-points) and 17 s (bands at 135 k-points) on 16 vCPUs (AMD EPYC).", "Our DFT code, HSE06 single point with band energies (12 atoms, 48 k-points, bands at 4 k-points): 3.6 min on 16 vCPUs (AMD EPYC).", "Our DFT code, r²SCAN single point with band energies (12 atoms, 63 k-points, bands at 4 k-points): 14 s on 4 vCPUs (AMD EPYC).", "Our DFT code, r²SCAN DFPT Γ-point phonons, permittivity and Born charges with their ground state (12 atoms, 84 k-points, 525-point k-mesh for the density and further k-points of its own for the field's response): 5.2 min on 16 vCPUs (AMD EPYC).", "pydefect, finite-size charge corrections, 18 runs: 2 to 3 s each on 4 vCPUs, summing to 38 s.", "Its runs, timed or not, include those on the perfect crystal, and any on an element, but not those behind its hull of competing phases."]}}